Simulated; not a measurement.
{"formula": "RbCuZrSe3", "space_group": "Cmcm", "property": "relaxed structure and ground state", "method": {"name": "r²SCAN+D4", "program": "dft", "in_general": "The crystal is relaxed with density functional theory in a plane-wave PAW code, using r²SCAN+D4, with spin. That is r²SCAN, a meta-GGA functional, with the D4 correction for dispersion forces. DFT starts from a learned potential's guess (PET-MAD or PET-OMat) where that lies near the starting structure, and from the starting structure too where the guess goes far. A few collinear magnetic orders are tried wherever a moment survives, and the relaxation keeps the starting symmetry unless such an order lowers it. All this is at 0 K, for perfectly ordered crystals, without zero-point energy, spin–orbit coupling or a Hubbard U. D4 adds an attraction between pairs of atoms, whose strength goes by their elements, their numbers of neighbours and their estimated charges, and a term for triples. For many elements the pairs' strength can change abruptly with the number of neighbours, which put steps of up to 40 meV per atom in the energies of their measured crystals as we scaled the cells. Such steps turned up with Be, Na, Mg, K, Ca, Cr, Mn, Fe, Co, Ni, Rb, Sr, Tc, Ru, Pd, In, Sn, Cs, Ba, Eu, Re, Os, Tl and Pb, though seldom with some of them. Smaller ones, of up to about 7 meV per atom, also turned up with some of the other elements, most often Mo and W."}, "notes": ["The dispersion term of r²SCAN+D4 can change abruptly with an atom's number of neighbours. As we scaled measured crystals' cells, this put steps of up to 11 meV per atom in the energies of some with Rb. We didn't check this crystal or its elements' references for such a step. One could make its cell and energy wrong."], "structure": {"cell": {"a": 3.899, "b": 15.181, "c": 10.202}, "sites": [["Rb", "4c", 0, 0.2541, 0.25], ["Cu", "4c", 0, 0.5339, 0.25], ["Zr", "4a", 0, 0, 0], ["Se", "4c", 0, 0.9374, 0.25], ["Se", "8f", 0, 0.3803, 0.5523]], "relaxed_in": "r²SCAN+D4", "starting_structure": "a calculated one from the Alexandria database", "before_relaxation": {"space_group": "Cmcm", "cell": {"a": 3.933, "b": 15.591, "c": 10.269}, "sites": [["Rb", "4c", 0, 0.2526, 0.25], ["Cu", "4c", 0, 0.5312, 0.25], ["Zr", "4a", 0, 0, 0], ["Se", "4c", 0, 0.9361, 0.25], ["Se", "8f", 0, 0.3829, 0.5531]]}}, "values": {"volume_Å3_per_atom": 25.16, "density_g_per_cm3": 5.25, "formation_energy_eV_per_atom": -1.315, "band_gap_eV": 0.5, "least_direct_gap_eV": 0.5, "magnetic_order": "none"}, "notes_on_the_results": {"notes": ["Relaxed RbCuZrSe₃: space group Cmcm, 12 atoms in the primitive cell, 25.16 Å³ per atom, 5.25 g/cm³", "Neighbours: Rb has 8 Se (2 at 3.40, 4 at 3.47 and 2 at 3.63 Å). Cu has 4 Se (2 at 2.40 and 2 at 2.44 Å) and 4 Zr at 3.25 Å [CuSe₄ tetrahedron, angles 106 to 114°]. Zr has 6 Se at 2.72 Å and 4 Cu at 3.25 Å [ZrSe₆ octahedron]. Se1 has 2 Cu at 2.44 Å (106° apart), 2 Zr at 2.72 Å and 2 Rb at 3.40 Å. Se2 has 1 Cu at 2.40 Å, 2 Zr at 2.72 Å and 3 Rb (2 at 3.47 and 1 at 3.63 Å). The shortest Rb–Cu distance is 3.87 Å, Rb–Rb 3.90 Å, Cu–Cu 3.90 Å and Zr–Zr 3.90 Å.", "Formation energy: −1.315 eV per atom, from bcc Rb (space group Im-3m), fcc Cu (space group Fm-3m), ω-Zr (space group P6/mmm; r²SCAN+D4 puts this form 13 meV per atom lower than hcp Zr) and trigonal Se (space group P3_121).", "Magnetism: no moments survive from a start with parallel spins.", "Band gap (r²SCAN+D4): 0.50 eV, direct, at Γ."]}, "run_times": {"this_calculation": ["The learned potential PET-MAD, first guess at the structure, which DFT may not use (12 atoms): 10 s on 4 vCPUs (Intel Xeon).", "r²SCAN+D4 single point, 3 runs (12 atoms): from 12 s (120 k-points) to 28 s (160 k-points) on 4 vCPUs, summing to 65 s.", "r²SCAN+D4 relaxation (12 atoms, 81 k-points, 5 steps): 15 s on 16 vCPUs (AMD EPYC).", "r²SCAN+D4 single point with band energies (12 atoms, 80 k-points, bands at 99 k-points): 22 s on 16 vCPUs (Intel Xeon).", "r²SCAN+D4 single point with band energies (12 atoms, 80 k-points, bands at 8 k-points): 19 s on 4 vCPUs (Intel Xeon).", "Together these used 16 vCPU-minutes."]}}